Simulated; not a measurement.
{"formula": "ScHfFeCu", "space_group": "P4mm", "property": "plasma frequency and Fermi velocity", "method": {"name": "r²SCAN", "program": "The DFT code and BoltzTraP2 26.3.1", "known_error": "In our tests on 28 metals, its plasma frequencies missed the measured ones by 13% in the median and were mostly too high, most of all in the magnets Fe and FeSn, at 1.7 and 2.6 times the measured."}, "notes": ["BoltzTraP2 interpolated the bands from 288 irreducible k-points. The sums over the Fermi surface are at 300 K, without spin–orbit coupling. The plasma frequency is Drude's, unscreened. All electrons are taken to have one mean free path λ, which isn't calculated. Correlations that make electrons heavier are left out.", "These are the figures of the magnetic order that is given, and can change much with that order.", "The remaining notes are on the crystal's structure and ground state.", "r²SCAN puts the magnetic metals Cr, Fe and Co too low in energy beside many of their compounds, so one that has been made can seem unstable, most of all where that element is among its competing phases.", "r²SCAN can give a metal moments that are too large, or that the real one lacks, and can choose the wrong order."], "structure": {"cell": {"a": 3.201, "c": 6.388}, "sites": [["Sc", "1a", 0, 0, 0], ["Hf", "1a", 0, 0, 0.4751], ["Fe", "1b", 0.5, 0.5, 0.2556], ["Cu", "1b", 0.5, 0.5, 0.7323]], "relaxed_in": "r²SCAN", "starting_structure": "a calculated one from the Alexandria database"}, "values": {"plasma_frequency_eV": 4.96, "rms_fermi_velocity_1e5_m_per_s": 4.74, "resistivity_times_mean_free_path_1e-16_ohm_m2": 9.95, "lowest_plasma_frequency_eV": 4.95, "highest_plasma_frequency_eV": 4.97, "resistivity_times_mean_free_path_along_best_axis_1e-16_ohm_m2": 9.22, "resistivity_times_mean_free_path_along_worst_axis_1e-16_ohm_m2": 10.4, "spin_polarisation_of_current_percent": 34}, "ground_state": {"method": "r²SCAN", "program": "dft", "energy_above_hull_meV_per_atom": 103, "magnetic_order": "ferromagnetic"}, "notes_on_the_results": {"notes": ["The plasma frequency is 4.95 eV in the ab plane and 4.97 along c, with a root mean square of 4.96.", "The resistivity times λ is 10.4 × 10⁻¹⁶ Ω m² in the ab plane and 9.22 along c, with a harmonic mean of 9.95.", "The mean plasma frequency is 4.06 eV for the majority spin and 2.85 eV for the minority spin, which add in squares. In these sums the two spins have 0.32 and 0.37 states per eV and atom, with root-mean-square velocities of 5.69 and 3.72 × 10⁵ m/s. With one relaxation time, the current's spin polarisation is 34%, in favour of the majority spin."]}, "run_times": {"this_property": ["r²SCAN single point with band energies, 3 runs (4 atoms, 3,600 k-points, spin-polarised): from 25 s (bands at 108 k-points) to 30 s (bands at 320 k-points) on 16 vCPUs (AMD EPYC), summing to 83 s.", "BoltzTraP2, band interpolation and Boltzmann transport, 2 runs (4 atoms, 9 bands): 9 s (108 irreducible k-points) and 11 s (288 irreducible k-points) on 4 vCPUs (AMD EPYC).", "Together these used 23 vCPU-minutes."]}}